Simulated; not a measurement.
{"formula": "ScMgIn", "space_group": "P6_3/mmc", "property": "electric field gradients and quadrupole couplings", "method": {"name": "r²SCAN", "program": "dft", "known_error": "In our tests on 74 crystals, none a known magnet or with a U, 83 quadrupole couplings lay typically 10% from the measured ones, but small ones can be far off, and in four salts with nearly degenerate d orbitals Fe's Mössbauer splittings were mostly 1.6 to 3 times too large."}, "notes": ["The gradients are for atoms at rest. Vzz is the tensor's principal value of largest size. A coupling is the size of eQVzz/h, for the isotope's tabulated quadrupole moment Q (Stone, IAEA, INDC(NDS)-0833, 2021).", "Spin–orbit coupling is left out, which can move the gradients at and beside In. In our tests it moved some heavy elements' by next to nothing, and Bi's in Bi₂Se₃ by over half.", "The gradients are those of the magnetic state, whose order, uneven filling of the orbitals or slight distortion can give a site a gradient or an asymmetry that the structure's symmetry forbids. Where it makes a site's atoms differ, the largest is given. An NQR line leaves out the hyperfine field of that order, which would split it."], "caution": "Some of these results are doubtful; see the notes after them.", "structure": {"cell": {"a": 4.843, "c": 6.568}, "sites": [["Sc", "2a", 0, 0, 0], ["Mg", "2c", "1/3", "2/3", 0.25], ["In", "2d", "1/3", "2/3", 0.75]], "relaxed_in": "r²SCAN", "starting_structure": "a calculated one from the Alexandria database"}, "values": {"sites": {"Sc": {"Vzz_1e21_V_per_m2": -3.62, "asymmetry": 0.0, "isotope": "45Sc", "quadrupole_coupling_size_MHz": 19.2, "highest_NQR_line_MHz": 4.12}, "Mg": {"Vzz_1e21_V_per_m2": 1.36, "asymmetry": 0.0, "isotope": "25Mg", "quadrupole_coupling_size_MHz": 6.53, "highest_NQR_line_MHz": 1.96}, "In": {"Vzz_1e21_V_per_m2": 7.14, "asymmetry": 0.0, "Vzz_axis": "along c", "isotope": "115In", "quadrupole_coupling_size_MHz": 133, "highest_NQR_line_MHz": 22.2}}}, "ground_state": {"method": "r²SCAN", "program": "dft", "energy_above_hull_meV_per_atom": 4, "magnetic_order": "ferromagnetic", "kind_of_order_is_decided_in_this_method": false}, "notes_on_the_results": {"notes": ["By Löwdin's projections, In's p orbital along the axis of Vzz holds 1.06 electrons, and the two across it 1.14 each on average. These counts move charge from anions to cations, so they compare only between sites with like neighbours, and to about 0.03 electron. In our tests an imbalance of under 0.2 electron followed the gradient poorly.", "At Sc and Mg, a coarser mesh of k-points may change the gradient by up to a quarter, or by 0.04 × 10²¹ V/m² where it is small.", "The remaining notes are on the crystal's structure and ground state.", "Learned potentials relaxed some other structures of this formula and put them higher, and DFT didn't calculate them, so one may still be lower.", "The magnetic order is undecided, since the lowest states are too close to rank with confidence. DFT often gives a metal weak moments that the real one lacks, so this one's may not be real."]}, "run_times": {"this_property": ["r²SCAN single point with electric field gradients, 2 runs (6 atoms, spin-polarised): 23 s (1,690 k-points) and 29 s (3,757 k-points) on 16 vCPUs (AMD EPYC).", "r²SCAN single point (6 atoms, 800 k-points, spin-polarised): 38 s on 4 vCPUs (AMD EPYC).", "Together these used 16 vCPU-minutes."]}}